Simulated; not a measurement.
{"formula": "Na3ScCr2O6", "space_group": "C2/m", "property": "refractive index and optical absorption", "method": {"name": "r²SCAN+U by independent particles, moved to HSE06's gap, without excitons, local fields, phonons or spin–orbit coupling", "program": "dft", "known_error": "We have no test on magnets, and in our tests on 54 other crystals with direct gaps over 1.2 eV, it missed the refractive index measured below the gap by 3% on average."}, "notes": ["In a magnet one shift for all transitions is crude, and those within an ion's own shell, which colour many such crystals, are missing.", "The onsets share the error of HSE06's gap. In our tests on 44 magnetic insulators of 3d metals, HSE06 missed the measured gap, mostly an edge of absorption, by 0.7 eV on average, and was usually too wide.", "Coordinates of k are in the reciprocal axes of the conventional cell.", "The remaining notes are on the crystal's structure and ground state.", "In our tests on oxides, the gap in r²SCAN with a U missed measured ones by 0.5 eV on average, and was about as often too wide as too narrow.", "r²SCAN+U can choose the wrong magnetic order, or give one to a crystal that really has none."], "values": {"refractive_index_at_long_wavelengths": 1.9, "electronic_permittivity": 3.62, "refractive_index_at_589_nm": 1.94, "refractive_index_at_589_nm_by_polarisation": {"perpendicular to the ab plane": 1.84, "along a": 1.98, "along b": 1.98}, "birefringence_at_long_wavelengths": 0.133, "birefringence_at_589_nm": 0.146, "abbe_number": 37, "onset_of_direct_absorption_at_1_per_μm_eV": 5.25, "onset_above_band_gap_eV": 0.12, "onset_of_direct_absorption_at_10_per_μm_eV": 5.35, "direct_absorption_at_589_nm_per_μm": 0, "efficiency_of_an_ideal_solar_cell_0.5_μm_thick_by_direct_absorption_percent": 0.0}, "structure": {"cell": {"a": 5.249, "b": 9.092, "c": 5.628, "beta": 108.1}, "sites": [["Na", "2a", 0, 0, 0], ["Na", "4g", 0, 0.3316, 0], ["Sc", "2d", 0, 0.5, 0.5], ["Cr", "4h", 0, 0.1666, 0.5], ["O", "4i", 0.2231, 0, 0.7024], ["O", "8j", 0.2392, 0.3279, 0.7012]], "relaxed_in": "r²SCAN+U (U = 1 eV on Cr)", "starting_structure": "a calculated one from the Alexandria database"}, "ground_state": {"method": "r²SCAN+U", "program": "dft", "energy_above_hull_meV_per_atom": 15, "magnetic_order": "antiferromagnetic"}, "notes_on_the_results": {"notes": ["Every transition is moved up by 1.52 eV, which makes the least direct gap 5.23 eV, as in HSE06. The band gap in HSE06 is 5.13 eV, and without phonons nothing is absorbed between the two.", "The transition across r²SCAN+U's least direct gap, at a point near k = (0.27, 0.76, 0.24), is weak: its Kane energy 2|p|²/m is 0.03 eV, as a mean over polarisations. No transition at that point up to 3.0 eV higher has a mean Kane energy of 1 eV.", "Some polarisation reaches 1 per μm at 5.24 eV, and at 5.33 eV all of them do, a spread of 0.09 eV. The first polarisation lies nearly perpendicular to the bc plane and the last perpendicular to the ab plane, 76° apart.", "Up to 12 eV, the mean ε₂, smoothed by 0.1 eV, has 5 peaks, of which the lowest in energy and the most prominent are 1.4 at 5.4 eV, 5.4 at 7.5 eV, 6.2 at 8.6 eV and 3.9 at 11.1 eV."]}, "run_times": {"this_property": ["HSE06 single point with band energies (12 atoms, 36 k-points, bands at 7 k-points, spin-polarised): 33 s on 16 vCPUs (Intel Xeon).", "r²SCAN+U single point with independent-particle optics (12 atoms, 288 k-points, 97 bands, k·p interpolation between the k-points, spin-polarised): 96 s on 16 vCPUs (Intel Xeon).", "r²SCAN+U single point with independent-particle optics (12 atoms, 288 k-points, 1 k-point for the optics, 35 empty bands, spin-polarised): 64 s on 16 vCPUs (Intel Xeon).", "Together these used 51 vCPU-minutes."]}}